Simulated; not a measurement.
{"formula": "Nd7MnBr12", "space_group": "R-3", "property": "electric field gradients and quadrupole couplings", "method": {"name": "r²SCAN+rVV10", "program": "our DFT code", "known_error": "In our tests on 74 crystals, none a known magnet or with a U, 83 quadrupole couplings lay typically 10% from the measured ones, but small ones can be far off, and in four salts with nearly degenerate d orbitals Fe's Mössbauer splittings were mostly 1.6 to 3 times too large."}, "notes": ["The gradients are for atoms at rest. Vzz is the tensor's principal value of largest size. A coupling is the size of eQVzz/h, for the isotope's tabulated quadrupole moment Q (Stone, IAEA, INDC(NDS)-0833, 2021). A site's number counts its element's sites in the structure's order.", "The gradients are those of the magnetic state, whose order, uneven filling of the orbitals or slight distortion can give a site a gradient or an asymmetry that the structure's symmetry forbids. Where it makes a site's atoms differ, the largest is given. An NQR line leaves out the hyperfine field of that order, which would split it.", "Any hyperfine field from the 4f moments of Nd is left out.", "The remaining notes are on the crystal's structure and ground state.", "Nd is calculated as trivalent, with its 4f electrons held in the core, so their moment and levels are left out. Its PAW file is pslibrary's, regenerated with an added f projector that was set by agreement with VASP.", "Nd is really divalent in salts such as its diiodide, but is held trivalent here. So this crystal may really lie above a mixture that holds Nd²⁺.", "Without a U, the gap in r²SCAN+rVV10 of a compound with moments on an open d shell can be several times too narrow.", "r²SCAN+rVV10 can choose the wrong magnetic order, or give one to a crystal that really has none."], "caution": "Some of these results are doubtful; see the notes after them.", "values": {"sites": {"Nd1": {"Vzz_1e21_V_per_m2": null}, "Nd2": {"Vzz_1e21_V_per_m2": null}, "Mn": {"Vzz_1e21_V_per_m2": 1.26, "asymmetry": 0.0, "isotope": "55Mn", "quadrupole_coupling_size_MHz": 10.0, "highest_NQR_line_MHz": 3.01}, "Br1": {"Vzz_1e21_V_per_m2": -8.4, "asymmetry": 0.96, "Vzz_axis": "at 89° to its shortest bond (to Nd)", "isotope": "79Br", "quadrupole_coupling_size_MHz": 62.7, "highest_NQR_line_MHz": 35.9}, "Br2": {"Vzz_1e21_V_per_m2": 3.5, "asymmetry": 0.34, "Vzz_axis": "towards a neighbouring Nd", "isotope": "79Br", "quadrupole_coupling_size_MHz": 26.1, "highest_NQR_line_MHz": 13.3}}}, "structure": {"cell": {"a": 15.002, "c": 10.356}, "sites": [["Nd", "3a", 0, 0, 0], ["Nd", "18f", 0.0463, 0.1696, 0.3478], ["Mn", "3b", 0, 0, 0.5], ["Br", "18f", 0.02, 0.5883, 0.1634], ["Br", "18f", 0.0495, 0.1806, 0.843]], "relaxed_in": "r²SCAN+rVV10", "starting_structure": "a calculated one from the Alexandria database"}, "ground_state": {"method": "r²SCAN+rVV10", "program": "our DFT code", "energy_above_hull_meV_per_atom": 36, "magnetic_order_without_4f_moments": "antiferromagnetic", "kind_of_order_is_decided_in_this_method": false}, "notes_on_the_results": {"notes": ["In 10²¹ V/m², Vzz comes out as +1.0 (asymmetry 0.00) at Nd1 and −9.04 (asymmetry 0.19) at Nd2. That isn't given as a value, since the 4f electrons are frozen as a round shell, which leaves out their own gradient.", "By Löwdin's projections, Br1's p orbital along the axis of Vzz holds 1.88 electrons, and the two across it 1.77 each on average; Br2's p orbital along the axis of Vzz holds 1.77 electrons, and the two across it 1.80 each on average. These counts move charge from anions to cations, so they compare only between sites with like neighbours, and to about 0.03 electron. In our tests an imbalance of under 0.2 electron followed the gradient poorly.", "Where the asymmetry is near 1, Vzz's sign and axis say little."]}, "run_times": {"this_property": ["Our DFT code, r²SCAN+rVV10 single point with electric field gradients (40 atoms, 81 k-points, spin-polarised): 84 s on 16 vCPUs (AMD EPYC).", "Our DFT code, r²SCAN+rVV10 single point (40 atoms, 81 k-points, spin-polarised): 74 s on 16 vCPUs (AMD EPYC).", "Together these used 42 vCPU-minutes."]}}